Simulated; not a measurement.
{"formula": "BaSr2As4", "space_group": "Fdd2", "property": "piezoelectric response", "method": {"name": "r²SCAN+rVV10, from the Berry phases and stresses of strained cells, the Born charges and the vibrations at Γ, at 0 K, with the response to a field in r²SCAN", "program": "dft", "known_error": "In our tests of r²SCAN on three crystals like wurtzite, d₃₃ was 2 to 20% from the measured one, and a soft crystal's coefficients, or those whose electrons' and atoms' parts largely cancel, can be much further off."}, "notes": ["The coefficients are the independent ones of one domain, in Voigt's notation, with x along a and y in the plane of a and b. e is for a held strain, and d for a free crystal. Both change sign in the inverted crystal."], "caution": "The crystal's structure or ground state is in some doubt; see the notes after the results.", "structure": {"cell": {"a": 14.885, "b": 18.065, "c": 6.208}, "sites": [["Ba", "8a", 0, 0, 0], ["Sr", "16b", 0.0024, 0.166, 0.4804], ["As", "16b", 0.0819, 0.3278, 0.5015], ["As", "16b", 0.087, 0.4971, 1.0029]], "relaxed_in": "r²SCAN+rVV10", "starting_structure": "a calculated one, made by putting other elements into a structure from the Materials Project or the Crystallography Open Database and relaxing it with the learned potential PET-OMat"}, "values": {"largest_longitudinal_e_C_per_m2": 0.42, "largest_longitudinal_d_pC_per_N": 6.5, "largest_shear_d_pC_per_N": 8.0, "size_of_hydrostatic_d_pC_per_N": 4.1, "largest_longitudinal_g_mV_m_per_N": 53.6, "largest_thickness_coupling_k2_percent": 2.0, "largest_shear_thickness_coupling_k2_percent": 1.2, "largest_clamped_film_e31f_C_per_m2": 0.28, "largest_harvesting_figure_GPa": 0.62, "e_C_per_m2": {"e15": -0.15, "e24": 0.14, "e31": -0.04, "e32": 0.02, "e33": -0.42}, "d_pC_per_N": {"d15": -7.4, "d24": 6.5, "d31": 0.3, "d32": 2.0, "d33": -6.5}, "elastic_constants_GPa": {"C11": 64.3, "C12": 28.5, "C13": 19.1, "C22": 82.0, "C23": 23.5, "C33": 73.9, "C44": 21.7, "C55": 20.3, "C66": 27.8}}, "ground_state": {"method": "r²SCAN+rVV10", "program": "dft", "energy_above_hull_meV_per_atom": 12, "magnetic_order": "none"}, "notes_on_the_results": {"notes": ["The longitudinal e is largest in size along c, at −0.42 C/m². Of that, +0.02 comes from the electrons with the atoms held, and −0.44 from the atoms' shifts.", "A plate's most nearly longitudinal thickness vibration has a coupling k² of up to 2.0%, with the plate's normal along c. Along it, the static permittivity with the cell held is 13.3, and the stiffness against stretching is 74 GPa. A shear thickness vibration's k² is up to 1.2%, with the normal along (x, y, z) = (0.00, 0.52, 0.85). Its motion is along (x, y, z) = (0.00, 0.86, −0.51), with an e of 0.20 C/m² in size and a stiffness at zero field of 26.1 GPa. The static permittivity along that normal is 13.8.", "In a film that its substrate holds in the plane, the transverse coefficient e₃₁,f, which is the charge on its faces for a stretch in the plane, is up to 0.28 C/m² in size, with the film's normal along (x, y, z) = (0.00, 0.85, 0.52). With that normal, e₃₁,f is −0.28 C/m² for a stretch along (x, y, z) = (0.00, −0.52, 0.85), against −0.05 for one across that. Of the −0.28, −0.12 comes from the electrons with the atoms held, and −0.16 from the atoms' shifts, to which the vibration at 100 cm⁻¹ (74% As and 16% Sr, by kinetic energy) gives −0.11. The harvesting figure e₃₁,f²/ε is up to 0.62 GPa, with the normal along (x, y, z) = (0.00, 0.85, 0.52), where the film's relative permittivity is 14.5.", "In size, the largest longitudinal d is 6.5 pC/N, along c. The largest voltage coefficient g of a plate with electrodes on its faces, which is d over the free crystal's permittivity, both along its normal, is 53.6 mV m/N, along c. The largest shear coefficient of any cut is 8.0 pC/N in size, with the field along (x, y, z) = (0.00, 0.51, 0.86), and the shear in a plane that contains the field. The hydrostatic coefficient, which is the polarisation that an equal pressure on all sides gives, is 4.1 pC/N in size. For a field along the polar axis, in whichever sense gives the larger result, the least of the three principal strain coefficients is −2.0 pC/N.", "The remaining notes are on the crystal's structure and ground state.", "At its size, the gap in r²SCAN+rVV10 is typically 20 to 40% too narrow, by our tests, and can be under half the real one."]}, "run_times": {"this_property": ["r²SCAN+rVV10 finite-difference Γ-point phonons with their ground state (14 atoms, 75 k-points): 1.8 min on 16 vCPUs (AMD EPYC).", "r²SCAN DFPT permittivity and Born charges with their ground state (14 atoms, 75 k-points, further k-points of its own for the field's response): 56 s on 16 vCPUs (AMD EPYC).", "r²SCAN+rVV10 single point with Berry-phase polarisation, 7 runs (14 atoms, 8×8×8 k-mesh): 53 s to 1.9 min each on 16 vCPUs (Intel Xeon), summing to 11 min.", "Together these used 3.6 vCPU-hours."]}}